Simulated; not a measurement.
{"formula": "Sc8Fe2Al", "space_group": "C2/m", "property": "magnetic ground state among collinear orders", "method": {"name": "r²SCAN", "program": "dft", "known_error": "On metals of V to Ni other than oxides and halides in our tests, it told rightly whether a magnet has a net moment or is an antiferromagnet in 82 of 96, made strong magnets' net moments 14% too large on average, and gave moments to 13 of 22 that have no magnetic order. Its competing phases and elements may have used any of our builds. Put on one zero, their energies agreed within 0.13 meV per atom in nine of ten, but about one magnetic run in fifty ended in another state."}, "notes": ["The moments are spins alone, and a site's is that within a sphere whose radius is about 0.4 of its atom's shortest bond.", "A label such as Sc2 counts that element's sites, in the structure's order.", "r²SCAN puts the magnetic metals Cr, Fe and Co too low in energy beside many of their compounds, so one that has been made can seem unstable, most of all where that element is among its competing phases.", "Plain r²SCAN's moments in the antiferromagnetic metals that we tested were about right where the measured ones are large, but 1 to 2 μB too high where those are about 2 μB or less. Plain r²SCAN also gives moments, small or large, to many metals that have no magnetic order."], "caution": "Some of these results are doubtful; see the notes after them.", "structure": {"cell": {"a": 8.212, "b": 12.285, "c": 4.854, "beta": 105.11}, "sites": [["Sc", "4g", 0, 0.2431, 0], ["Sc", "4i", 0.3812, 0, 0.1937], ["Sc", "8j", 0.1963, 0.1334, 0.5837], ["Fe", "4h", 0, 0.3163, 0.5], ["Al", "2a", 0, 0, 0]], "relaxed_in": "r²SCAN", "starting_structure": "a calculated one from the Alexandria database"}, "values": {"magnetic_order": "antiferromagnetic", "kind_of_order_is_decided_in_this_method": true, "net_moment_μB_per_formula_unit": 0.0, "site_moments_μB": {"Sc2": [0.29, -0.29], "Sc3": [0.29, -0.29], "Fe": [1.92, -1.92]}, "list_of_orders": [{"order": "the ground state's order (spins opposed in none of the Fe–Fe pairs at 4.42 Å and all at 4.85 Å)", "energy_meV_per_magnetic_atom": -5.3}, {"order": "spins opposed in half of the Fe–Fe pairs at 4.42 Å and half at 4.85 Å", "energy_meV_per_magnetic_atom": -0.7}, {"order": "parallel spins on Fe", "energy_meV_per_magnetic_atom": 0}, {"order": "spins opposed in all of the Fe–Fe pairs at 4.42 Å and none at 4.85 Å", "energy_meV_per_magnetic_atom": 12.7}]}, "ground_state": {"method": "r²SCAN", "program": "dft", "energy_above_hull_meV_per_atom": 145}, "notes_on_the_results": {"notes": ["By their coarse meshes of k-points, the list's energies can be several meV off.", "Spins are parallel out to 4.51 Å, and opposed in all of the Fe–Fe pairs at 4.85 Å and in all at 5.72 Å. The spins form alternating (001) layers, 4.7 Å apart.", "This is the lowest state found from 20 collinear starts. The list's distances and energies, per Fe, are from rougher runs with fewer k-points, on the structure relaxed from parallel spins. With the two compared states relaxed and with the full k-points, this state lies 8.2 meV per Fe below the state whose large Fe spins are parallel. The list leaves out further states, from +13.5 up."]}}